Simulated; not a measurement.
{"formula": "Ti5Nb2Mo4", "space_group": "P-1", "property": "Bader charges", "method": {"name": "r²SCAN, with Bader's analysis of the density", "program": "our DFT code", "known_error": "In our tests on over 100 crystals, our DFT code's and VASP's mean charges of an element differed by 0.01 e in the median, and by about 0.3 e at most, in perchlorates, where our DFT code's match a calculation with all the electrons."}, "notes": ["Sites are numbered by element in the order of the structure's list, and are given only where an element's atoms differ by 0.05 e or more.", "A Bader charge is not an oxidation state: in a salt it's usually smaller, and in an alloy it also counts how the atoms share the space.", "Our own script averages the atoms' charges, and gives any maximum of the density on a bond between two like atoms of a non-metal or metalloid to those atoms.", "Electrons between the atoms, as in an electride, count as an atom's unless the density has a maximum there."], "structure": {"cell": {"a": 2.86, "b": 6.76, "c": 9.522, "alpha": 93.28, "beta": 93.94, "gamma": 96.87}, "sites": [["Ti", "1a", 0, 0, 0], ["Ti", "2i", 0.0929, 0.8016, 0.4559], ["Ti", "2i", 0.4379, 0.1132, 0.2744], ["Nb", "2i", 0.3856, 0.2762, 0.8171], ["Mo", "2i", 0.1817, 0.6325, 0.913], ["Mo", "2i", 0.2712, 0.4564, 0.3615]], "relaxed_in": "r²SCAN", "starting_structure": "a calculated one from the Alexandria database"}, "values": {"mean_charges_e": {"Ti": 0.71, "Nb": -0.2, "Mo": -0.79}, "charges_of_unlike_sites_e": {"Ti1": 0.81, "Ti2": 0.67, "Ti3": 0.69, "Mo1": -0.68, "Mo2": -0.89}, "mean_basin_volumes_Å3": {"Ti": 13.2, "Nb": 19.0, "Mo": 19.5}}, "ground_state": {"method": "r²SCAN", "program": "our DFT code", "energy_above_hull_meV_per_atom": 78, "magnetic_order": "none"}, "run_times": {"this_property": ["Our DFT code, r²SCAN single point with Bader charges (11 atoms, 544 k-points): 33 s on 16 vCPUs (AMD EPYC)."]}}